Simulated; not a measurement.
{"formula": "TiVAs2", "space_group": "P-3m1", "property": "plasma frequency and Fermi velocity", "method": {"name": "r²SCAN", "program": "The DFT code and BoltzTraP2 26.3.1", "known_error": "In our tests on 28 metals, its plasma frequencies missed the measured ones by 13% in the median and were mostly too high, most of all in the magnets Fe and FeSn, at 1.7 and 2.6 times the measured."}, "notes": ["BoltzTraP2 interpolated the bands from 554 irreducible k-points. The sums over the Fermi surface are at 300 K, without spin–orbit coupling. The plasma frequency is Drude's, unscreened. All electrons are taken to have one mean free path λ, which isn't calculated. Correlations that make electrons heavier are left out.", "These are the figures of the magnetic order that is given, and can change much with that order.", "The remaining notes are on the crystal's structure and ground state.", "A non-collinear magnetic order, of which none was calculated, may be lower.", "r²SCAN can give a metal moments that are too large, or that the real one lacks, and can choose the wrong order."], "caution": "The crystal's structure or ground state is in some doubt; see the notes after the results.", "values": {"plasma_frequency_eV": 2.28, "rms_fermi_velocity_1e5_m_per_s": 2.51, "resistivity_times_mean_free_path_1e-16_ohm_m2": 25.0, "lowest_plasma_frequency_eV": 2.07, "highest_plasma_frequency_eV": 2.38, "resistivity_times_mean_free_path_along_best_axis_1e-16_ohm_m2": 23.0, "resistivity_times_mean_free_path_along_worst_axis_1e-16_ohm_m2": 30.5}, "structure": {"cell": {"a": 3.62, "c": 6.082}, "sites": [["Ti", "1a", 0, 0, 0], ["V", "1b", 0, 0, 0.5], ["As", "2d", "1/3", "2/3", 0.2526]], "relaxed_in": "r²SCAN", "starting_structure": "a calculated one from the Materials Project"}, "ground_state": {"method": "r²SCAN", "program": "dft", "energy_above_hull_meV_per_atom": 6, "magnetic_order": "antiferromagnetic"}, "notes_on_the_results": {"notes": ["The plasma frequency is 2.38 eV in the ab plane and 2.07 along c, with a root mean square of 2.28. On their own k-mesh, these sums have 0.55 states per eV and atom at the Fermi level.", "The resistivity times λ is 23.0 × 10⁻¹⁶ Ω m² in the ab plane and 30.5 along c, with a harmonic mean of 25.0.", "The remaining notes are on the crystal's structure and ground state.", "In its magnetic order, a distortion strains the crystal by up to 0.2% and shifts atoms by up to 0.04 Å, which is averaged out in the structure that is given."]}, "run_times": {"this_property": ["r²SCAN single point with band energies, 5 runs (16 atoms, 1,152 k-points, spin-polarised): from 91 s (bands at 78 k-points) to 4.0 min (bands at 554 k-points) on 16 vCPUs (AMD EPYC), summing to 13 min.", "BoltzTraP2, band interpolation and Boltzmann transport, 3 runs (16 atoms, 14 bands): from 5 s (78 irreducible k-points) to 6 s (554 irreducible k-points) on 4 vCPUs (AMD EPYC), summing to 17 s.", "Together these used 3.5 vCPU-hours."]}}